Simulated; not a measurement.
{"formula": "AlH2Cl3", "space_group": "Cmcm", "property": "band gap", "method": {"name": "HSE06, without phonons or spin–orbit coupling, but for the values that name the coupling", "program": "dft"}, "notes": ["HSE06's band edges were sought on its k-mesh, at points where the ground state's bands lie at or near their edges, and where its own levels pointed to a narrower gap. So a place that symmetry doesn't fix is usually taken from those bands, and is only rough.", "Coordinates of k are in the reciprocal axes of the conventional cell."], "caution": "The crystal's structure or ground state is in some doubt; see the notes after the results.", "structure": {"cell": {"a": 6.743, "b": 10.934, "c": 6.403}, "sites": [["Al", "4c", 0, 0.0555, 0.25], ["H", "8g", 0.0554, 0.7641, 0.25], ["Cl", "4c", 0, 0.2476, 0.25], ["Cl", "8e", 0.2285, 0, 0]], "relaxed_in": "r²SCAN+rVV10", "starting_structure": "a calculated one from the Alexandria database"}, "values": {"band_gap_eV": 5.73, "gap_type": "indirect", "valence_top_at": "zone-boundary point k = (0, 1, 0)", "conduction_bottom_at": "near k = (0, 0.67, 0)", "least_direct_gap_eV": 5.76, "least_direct_gap_at": "zone-boundary point k = (0, 1, 0)", "band_gap_with_spin_orbit_eV": 5.73}, "ground_state": {"method": "r²SCAN+rVV10", "program": "dft", "energy_above_hull_meV_per_atom": 54, "band_gap_eV": 4.89, "magnetic_order": "none"}, "notes_on_the_results": {"notes": ["At their nearest, the two edges' k-points lie 0.19 Å⁻¹ apart.", "Spin–orbit coupling doesn't change the gap in r²SCAN on this structure, and so is taken not to change HSE06's.", "The remaining notes are on the crystal's structure and ground state.", "The crystal's relaxation moved far from the starting structure."], "on_the_method": {"known_error": "In our tests on ten ionic halides to which it gave 4 to 6 eV, HSE06 was 1.1 to 2.6 eV narrower than the measured band gap."}}, "run_times": {"this_property": ["HSE06 single point with band energies (12 atoms, 3×3×3 k-mesh, bands at 5 k-points): 10 s on 16 vCPUs (Intel Xeon).", "r²SCAN single point, 2 runs (12 atoms): 7 s (48 k-points) and 8 s (180 k-points) on 4 vCPUs (Intel Xeon).", "r²SCAN single point with band energies, 2 runs (12 atoms, 48 k-points): 8 s (bands at 71 k-points) and 10 s (bands at 11 k-points) on 4 vCPUs (Intel Xeon).", "r²SCAN+SOC single point with band energies (12 atoms, 48 k-points, with a search for the band edges over many further k-points): 4 s on 16 vCPUs (AMD EPYC).", "Together these used 5.9 vCPU-minutes.", "Of these, the runs added for a study of the band edges with spin–orbit coupling (methods run: r²SCAN, r²SCAN+SOC) used 3.3 vCPU-minutes.", "A calculation may also rest on runs that weren't added for it."]}}